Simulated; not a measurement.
{"material": "amorphous Zr₅₀La₃₀Hf₂₀ oxide", "nominal_atomic_percent": {"Hf": 7.02, "La": 10.53, "O": 64.91, "Zr": 17.54}, "how_its_cells_were_made": "The learned potential PET-MAD-S 1.6 cooled 6 melts of about 98 atoms (starting temperature 4000 to 4500 K) at 87 to 98 K/ps, with its pressure corrected to DFT's, to 45% of their starting temperature, and then to 300 K in a few ps. VASP, in r²SCAN+rVV10 without spin, then relaxed each glass's atoms and volume at 0 K. Springs kept the hot anions from pairing. So fast a quench leaves more disorder than a real glass has, and the composition may really crystallise or unmix.", "cell": "Number 3 of 6. One cell's values scatter about the glass's.", "atoms_in_the_cell": {"Hf": 7, "La": 10, "O": 63, "Zr": 17}, "structure": {"method": "A learned potential's quench, last relaxed in r²SCAN+rVV10 by our DFT code.", "cubic_cell_side_angstrom": 10.924, "positions_angstrom": {"Hf": [[3.09, 0.29, 9.9], [3.07, 6.17, 2.82], [5.58, 7.2, 5.37], [8.31, 1.16, 6.15], [5.18, 10.33, 7.51], [2.99, 1.2, 4.68], [10.82, 5.38, 1.56]], "La": [[0.54, 6.88, 5.68], [8.8, 3.51, 10.4], [8.51, 7.67, 10.8], [0.57, 5.38, 9.05], [0.79, 8.97, 1.52], [8.42, 7.25, 3.6], [5.1, 8.86, 1.66], [5.09, 1.78, 1.37], [0.75, 1.89, 1.14], [5.62, 3.8, 4.79]], "O": [[2.34, 2.58, 5.99], [7.58, 7.34, 5.93], [10.46, 8.92, 6.57], [2.38, 8.28, 6.37], [6.3, 0.66, 6.13], [6.63, 0.16, 2.56], [1.13, 5.81, 3.42], [3.67, 9.54, 8.73], [1.48, 10.86, 4.97], [10.82, 0.01, 2.21], [6.24, 5.92, 3.86], [4.95, 5.76, 6.83], [7.04, 5.42, 10.59], [4.84, 1.77, 3.95], [10.19, 7.32, 1.84], [4.8, 6.97, 9.7], [4.62, 6.44, 1.48], [9.31, 5.24, 4.66], [4.87, 2.97, 6.84], [9.12, 9.46, 3.43], [3.42, 4.47, 3.83], [2.02, 2.19, 3.29], [2.09, 5.69, 0.87], [10.75, 3.29, 5.67], [4.95, 4.07, 0.93], [8.21, 10.11, 0.49], [2.79, 8.25, 2.41], [1.93, 3.31, 8.52], [8.99, 2.13, 1.7], [7.39, 4.35, 7.93], [3.73, 7.2, 4.47], [1.63, 0.53, 8.19], [4.89, 4.19, 9.17], [2.93, 1.83, 0.21], [7.63, 7.35, 8.66], [8.34, 10.08, 5.78], [5.14, 8.34, 7.03], [9.94, 6.14, 7.3], [4.7, 1.01, 8.69], [9.82, 1.31, 10.06], [10.24, 0.69, 6.75], [10.88, 3.67, 2.84], [8.75, 4.97, 1.93], [0.08, 3.86, 0.16], [5.93, 8.79, 4.11], [6.84, 1.86, 10.37], [7.07, 10.01, 8.25], [10.15, 3.52, 8.16], [4.47, 10.55, 0.31], [6.85, 3.49, 2.76], [1.94, 5.14, 6.21], [7.09, 7.36, 1.67], [1.33, 7.92, 8.75], [7.88, 1.74, 8.04], [2.85, 5.75, 8.8], [0.72, 8.67, 4.09], [7.91, 3.09, 5.39], [4.04, 10.52, 5.77], [1.36, 10.2, 10.44], [9.54, 9.48, 9.03], [3.83, 10.46, 3.32], [9.15, 1.15, 4.19], [10.02, 6.04, 10.59]], "Zr": [[3.34, 7.68, 8.07], [8.44, 8.66, 7.26], [6.49, 5.28, 1.7], [8.88, 3.35, 3.41], [2.72, 9.09, 4.49], [1.41, 3.86, 4.36], [9.12, 4.46, 6.6], [0.66, 2.21, 7.34], [3.88, 5.39, 10.7], [6.03, 2.58, 8.48], [8.24, 0.28, 9.68], [8.72, 0.17, 2.23], [0.55, 9.73, 8.45], [3.33, 4.19, 7.39], [10.41, 10.25, 4.86], [6.29, 5.92, 8.65], [5.72, 10.78, 4.34]]}}, "density": {"method": "The volume that VASP's r²SCAN+rVV10 gave after the learned potential's quench.", "known_error": "It was 4% from the measured density (root mean square) in 45 oxide glasses and dense films.", "g_per_cm3": 6.62}, "thermal_conductivity": {"method": "Calculated by the harmonic theory of Allen and Feldman, in r²SCAN+rVV10 without spin, by our plane-wave PAW DFT code. That relaxed the cell's atoms again at its volume, to 0.003 eV/Å, and found its force constants by perturbation theory, at 500 eV and Γ. They were interpolated to 4×4×4 wavevectors, with the long-ranged forces of the Born charges. A mode's diffusivity sums its couplings to the others by the heat flux, and we gave that sum's delta function a Gaussian's standard deviation of 1.1 meV, which is four spacings of the lower half of the modes. The modes have Bose–Einstein statistics, and the structure is frozen at every temperature. Anharmonicity, the long free paths of sound waves, any electrons' heat and a film's interfaces are left out.", "known_error": "It usually reads low, and it failed its check on films. For about 55 bulk oxide glasses at room temperature, it gave a median 0.8 of the measured value, and 0.65 to 1.1 for eight in ten. About a quarter of those were measured as diffusivities, which we multiplied by our own heat capacities. For 19 oxide and nitride films the median was 0.8 too, but that range was 0.5 to 1.6, and it predicted the changes between one laboratory's films no better than assuming none. In–Zn and In–Ga–Zn oxides read 0.45 to 0.75, and no oxide of Hf or Zr could be checked. Other temperatures are nearly unchecked, and the cold values can be much lower still, as Si₃N₄'s was at 100 K.", "at_300_k_w_per_m_k": 0.875, "along_x_y_and_z_at_300_k_w_per_m_k": [0.917, 0.87, 0.837], "by_temperature_w_per_m_k": {"100 K": 0.439, "150 K": 0.612, "200 K": 0.734, "250 K": 0.818, "300 K": 0.875, "400 K": 0.943, "500 K": 0.98, "600 K": 1.0}}, "dielectric_response": {"method": "Perturbation theory in r²SCAN+rVV10 by our DFT code, on a shifted 2×2×2 mesh, with the ions' part from the harmonic modes at Γ. One soft mode can dominate that part in a cell.", "known_error": "These weren't themselves checked against measurements. In 356 oxide cells both constants were a median 2% above those of a method in VASP, whose static constant erred by about 25% against measured oxides. That one was 1.6 to 1.8 times too high for five of nine films with much La or Zr, and only 0.4 to 0.6 of the four highest measured constants, those of Nb₂O₅, SrTa₂O₆, LaLuO₃ and a bismuth borate.", "electronic_dielectric_constant": 4.55, "static_dielectric_constant": 26.1, "mean_born_charges_e": {"Hf": 5.07, "La": 4.29, "O": -2.61, "Zr": 5.06}}, "run_times": ["r²SCAN+rVV10 relaxation, perturbation theory with a field and Allen–Feldman sums in our DFT code (97 atoms): 749 s on 16 vCPUs (AMD EPYC)."]}